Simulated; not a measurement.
{"formula": "BaAg3Zn", "space_group": "P6_3/mmc", "property": "optical response and colour of a metal", "method": {"name": "r²SCAN", "program": "dft", "known_error": "In our tests on 21 metals, its reflectance near 633 nm missed the measured one by 4 percentage points in the median, but by 19 to 28 in copper, TiN and AuAl₂, and in an earlier test by 38 in VN."}, "notes": ["The spectrum is that of independent particles, without local fields or spin–orbit coupling. The free electrons' damping isn't calculated, but taken as 0.1 eV. The transitions between bands are smeared by 0.1 eV, and their lifetimes, which would smooth peaks and dips, are left out.", "A reflectance is a flat surface's at normal incidence, and the colour is that of its mirror reflection in daylight. They and ε are means over polarisations. The film is free-standing and has that mean ε, and the sunlight is AM1.5G. The sphere is far smaller than the wavelength, and a value for a range is a mean over photon energy.", "r²SCAN puts the filled d bands of Ag too high, so any transitions from them begin too low, in a true metal by some tenths of an eV.", "The lowest plasmon is taken as the first energy at which ε₁ rises through zero with an ε₂ under 2, or under 5 if that zero is sharp. The strongest peak of energy loss can lie far higher."], "values": {"unscreened_plasma_energy_of_free_electrons_eV": 4.57, "least_unscreened_plasma_energy_over_polarisations_eV": 4.47, "polarisation_of_plasmon_and_onset": "none, as they are those of the mean ε", "lowest_plasmon_eV": 7.52, "interband_onset_eV": null, "reflectance_percent": {"450 nm": 66, "550 nm": 64, "633 nm": 64, "650 nm": 64}, "permittivity_at_633_nm": {"ε1": -9.2, "ε2": 16}, "interband_ε2": {"0.5 eV": 49, "0.75 eV": 41, "1 eV": 33, "1.25 eV": 21, "1.5 eV": 18, "2 eV": 15, "3 eV": 4.5, "5 eV": 4.4}, "plasmonic_quality_−ε1/ε2_at_633_nm": 0.57, "colour_CIELAB": {"L*": 84, "a*": 1, "b*": -1, "C*": 2}, "sunlight_absorbed_by_an_opaque_piece_percent": 34, "daylight_through_a_10_nm_film_percent": 31, "width_of_hyperbolic_range_eV": 0.0, "absorption_of_a_small_sphere_in_water_um2_per_um3": {"400 to 700 nm": 26, "700 to 1350 nm": 5.9}, "mean_interband_ε2_from_800_to_2500_nm": 31}, "structure": {"cell": {"a": 6.741, "c": 6.014}, "sites": [["Ba", "2c", "1/3", "2/3", 0.25], ["Ag", "6h", 0.8087, 0.6174, 0.25], ["Zn", "2a", 0, 0, 0]], "relaxed_in": "r²SCAN", "starting_structure": "a calculated one from the Alexandria database"}, "ground_state": {"method": "r²SCAN", "program": "dft", "energy_above_hull_meV_per_atom": 102, "magnetic_order": "none"}, "notes_on_the_results": {"notes": ["The free electrons' plasma energy is 4.57 eV (4.5 across c and 4.8 along c). The mean ε₁ first rises through zero at 4.40 eV, but with an ε₂ of 2.8 that is too damped to count as a plasmon. With such a loss a zero counts only if its width is under a fifth of its energy, and this one's width is 1.46 eV. The lowest zero that is sharp, or has little loss, is the plasmon at 7.52 eV. By axis, the lowest plasmons are: 7.56 eV (a zero at 4.46 eV is too damped) across c and 7.44 eV (a zero at 4.28 eV is too damped) along c.", "Up to 8 eV, the mean ε₂ of the transitions between bands has a local peak of 4.8 at 5.3 eV. It is already over 1 at 0.3 eV, the lowest energy that is looked at, so no onset is given. A clear window, in which it stays under 1 just above the plasmon, is looked for only where the plasmon lies under 5 eV.", "At 633 nm, depending on the polarisation, it reflects 62% across c and 69% along c, a contrast of 7 points.", "Between 0.5 and 5 eV, a small sphere of it in water absorbs with its most prominent peak at 3.33 eV, where its cross-section for each volume is 102 μm² per μm³ and ε is −3.4 + 3.2i for the polarisation that absorbs most. The sphere's plasmon needs ε₁ near −3.5 and a small ε₂.", "From 5.15 eV to 5.40 eV, ε₁ is negative for one polarisation and positive for another, and that is the widest of several such stretches. But to count as hyperbolic it has to be larger in size than ε₂ in both, and no such range is 0.05 eV wide. Within that stretch it comes nearest at 5.34 eV, where ε is −0.35 + 4.3i across c and 0.48 + 5.7i along c."]}, "run_times": {"this_property": ["r²SCAN single point with independent-particle optics (10 atoms, 7×7×7 k-mesh, 157 bands, k·p interpolation between the k-points): 86 s on 4 vCPUs (Intel Xeon)."]}}